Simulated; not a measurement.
{"series": "A molecule breaks one of a surface atom's bonds (the etchant: HF; the proton's relay: none; the surface: Ge(100)-(2×1), with one H on each dimer atom; the site: 1; the bond: to *GeH (a dimer bond); the atom's bonds to the solid: 3)", "what_changes": "the atom's end groups", "about": "These values are gathered from the members' own records, and the series may have further members that aren't given here. A pair of members is compared in the methods that have both. The methods disagree on it if two put it in opposite orders, each by more than any stated margin, and it's otherwise too close to tell if one is within that margin. Signs are counted likewise. A percentage is null where the mean size is within the margin. Agreement between methods doesn't show that they're right.", "quantities": [{"quantity": "the barrier from the lowest earlier minimum on the surface to the saddle, in eV", "methods_and_checks": ["Plane-wave PAW DFT on slabs in VASP 6.6.1, with no zero-point terms. A learned potential proposed the structures, r²SCAN+rVV10 converged them, and any other method is a single point on those. Where 17 saddles from the same search were set against experiments, mostly for small molecules on silicon and metals, r²SCAN+rVV10's energy from the gas was off by 0.38 eV on average (70% of their mean size), and too low in 16. Against seven measured activation energies of eliminations from silanes, halodisilanes and germanes in the gas, r²SCAN+rVV10 with zero-point terms was off by 0.18 eV on average (8%), and missed our mark on the changes between like reactions (0.28 eV off, or about 100% of their mean size). On those molecules ωB97M-V (7%) and CCSD(T) (5%) met our marks. The highest step of one atom's removal didn't predict the measured activation energies of eight whole etches of Si and SiO₂, and missed our mark. Three of those, all by halogens or their atoms, had a stage for which no path to a stable product was found, and the other five were off by 0.8 eV on average (about 80%). These checks, and any counts of repeated searches, are from calculations in our DFT code, another code. The quickest 26 of 28 steps that were searched afresh in both codes had the same sort of outcome, though in one a search found only a part of the path. Their r²SCAN+rVV10 barriers and other energies differed by a mean 0.018 eV (under 2%), and by at most 0.05 eV but for two reaction energies (0.13 and 0.28 eV), whose searches probably found different products. The other 2 weren't compared. RPBE has no dispersion term, so can put a state that dispersion binds, as it does a large adsorbed molecule, far too high. The methods' agreement is therefore also counted without it. A value “on a cluster” is a hybrid's on the slab, corrected to the named method on a cluster that is cut from it, and so isn't independent of that hybrid's."], "members": [{"member": "(CH₃)", "r²SCAN+rVV10": 1.37, "HSE06-D3(BJ)": 1.48, "rev-vdW-DF2": 1.23, "RPBE": 1.43, "ωB97M-V on a cluster": 1.5}, {"member": "(NH₂)", "note": "Its own record lists a doubt.", "r²SCAN+rVV10": 1.58, "HSE06-D3(BJ)": 1.61, "rev-vdW-DF2": 1.41, "RPBE": 1.48, "ωB97M-V on a cluster": 1.6}, {"member": "(OCH₃)", "r²SCAN+rVV10": 1.53, "HSE06-D3(BJ)": 1.61, "rev-vdW-DF2": 1.37, "RPBE": 1.48, "ωB97M-V on a cluster": 1.67}, {"member": "(OH)", "r²SCAN+rVV10": 1.53, "HSE06-D3(BJ)": 1.6, "rev-vdW-DF2": 1.38, "RPBE": 1.42, "ωB97M-V on a cluster": 1.64}, {"member": "Br", "r²SCAN+rVV10": 1.63, "HSE06-D3(BJ)": 1.72, "rev-vdW-DF2": 1.47, "RPBE": 1.66}, {"member": "Cl", "r²SCAN+rVV10": 1.57, "HSE06-D3(BJ)": 1.65, "rev-vdW-DF2": 1.43, "RPBE": 1.6}, {"member": "F", "r²SCAN+rVV10": 1.47, "HSE06-D3(BJ)": 1.55, "rev-vdW-DF2": 1.34, "RPBE": 1.38, "ωB97M-V on a cluster": 1.61}, {"member": "H", "r²SCAN+rVV10": 1.44, "HSE06-D3(BJ)": 1.5, "rev-vdW-DF2": 1.28, "RPBE": 1.31, "ωB97M-V on a cluster": 1.59}], "agreement": {"margin": 0.03, "all methods but RPBE and ωB97M-V on a cluster": {"on_each_member's_sign": {"agree": 8, "disagree": 0}, "on_each_pair's_order": {"agree": 21, "disagree": 0, "too_close_to_tell": 7}}, "all methods": {"on_each_member's_sign": {"agree": 8, "disagree": 0}, "on_each_pair's_order": {"agree": 16, "disagree": 4, "too_close_to_tell": 8}}, "HSE06-D3(BJ) against r²SCAN+rVV10": {"on_each_member's_sign": {"agree": 8, "disagree": 0}, "on_each_pair's_order": {"agree": 22, "disagree": 0, "too_close_to_tell": 6}, "mean_difference": 0.075, "mean_absolute_difference_as_percent_of_the_mean_size": 5.0, "mean_absolute_difference_in_changes_between_members_as_percent_of_their_mean_size": 26.2}, "rev-vdW-DF2 against r²SCAN+rVV10": {"on_each_member's_sign": {"agree": 8, "disagree": 0}, "on_each_pair's_order": {"agree": 23, "disagree": 0, "too_close_to_tell": 5}, "mean_difference": -0.151, "mean_absolute_difference_as_percent_of_the_mean_size": 10.0, "mean_absolute_difference_in_changes_between_members_as_percent_of_their_mean_size": 16.0}, "RPBE against r²SCAN+rVV10": {"on_each_member's_sign": {"agree": 8, "disagree": 0}, "on_each_pair's_order": {"agree": 21, "disagree": 2, "too_close_to_tell": 5}, "mean_difference": -0.045, "mean_absolute_difference_as_percent_of_the_mean_size": 5.0, "mean_absolute_difference_in_changes_between_members_as_percent_of_their_mean_size": 87.2}, "ωB97M-V on a cluster against r²SCAN+rVV10": {"on_each_member's_sign": {"agree": 6, "disagree": 0}, "on_each_pair's_order": {"agree": 8, "disagree": 2, "too_close_to_tell": 5}, "mean_difference": 0.115, "mean_absolute_difference_as_percent_of_the_mean_size": 7.7, "mean_absolute_difference_in_changes_between_members_as_percent_of_their_mean_size": 54.3}}}, {"quantity": "the largest rise on the whole way from the reactants to the products, any desorption included, in eV", "methods_and_checks": ["Plane-wave PAW DFT on slabs in VASP 6.6.1, with no zero-point terms. A learned potential proposed the structures, r²SCAN+rVV10 converged them, and any other method is a single point on those. Where 17 saddles from the same search were set against experiments, mostly for small molecules on silicon and metals, r²SCAN+rVV10's energy from the gas was off by 0.38 eV on average (70% of their mean size), and too low in 16. Against seven measured activation energies of eliminations from silanes, halodisilanes and germanes in the gas, r²SCAN+rVV10 with zero-point terms was off by 0.18 eV on average (8%), and missed our mark on the changes between like reactions (0.28 eV off, or about 100% of their mean size). On those molecules ωB97M-V (7%) and CCSD(T) (5%) met our marks. The highest step of one atom's removal didn't predict the measured activation energies of eight whole etches of Si and SiO₂, and missed our mark. Three of those, all by halogens or their atoms, had a stage for which no path to a stable product was found, and the other five were off by 0.8 eV on average (about 80%). These checks, and any counts of repeated searches, are from calculations in our DFT code, another code. The quickest 26 of 28 steps that were searched afresh in both codes had the same sort of outcome, though in one a search found only a part of the path. Their r²SCAN+rVV10 barriers and other energies differed by a mean 0.018 eV (under 2%), and by at most 0.05 eV but for two reaction energies (0.13 and 0.28 eV), whose searches probably found different products. The other 2 weren't compared. RPBE has no dispersion term, so can put a state that dispersion binds, as it does a large adsorbed molecule, far too high. The methods' agreement is therefore also counted without it. A value “on a cluster” is a hybrid's on the slab, corrected to the named method on a cluster that is cut from it, and so isn't independent of that hybrid's."], "members": [{"member": "(CH₃)", "r²SCAN+rVV10": 1.37, "HSE06-D3(BJ)": 1.48, "rev-vdW-DF2": 1.23, "RPBE": 1.43, "ωB97M-V on a cluster": 1.5}, {"member": "(NH₂)", "note": "Its own record lists a doubt.", "r²SCAN+rVV10": 1.58, "HSE06-D3(BJ)": 1.61, "rev-vdW-DF2": 1.41, "RPBE": 1.48, "ωB97M-V on a cluster": 1.6}, {"member": "(OCH₃)", "r²SCAN+rVV10": 1.53, "HSE06-D3(BJ)": 1.61, "rev-vdW-DF2": 1.37, "RPBE": 1.48, "ωB97M-V on a cluster": 1.67}, {"member": "(OH)", "r²SCAN+rVV10": 1.53, "HSE06-D3(BJ)": 1.6, "rev-vdW-DF2": 1.38, "RPBE": 1.42, "ωB97M-V on a cluster": 1.64}, {"member": "Br", "r²SCAN+rVV10": 1.63, "HSE06-D3(BJ)": 1.72, "rev-vdW-DF2": 1.47, "RPBE": 1.66}, {"member": "Cl", "r²SCAN+rVV10": 1.57, "HSE06-D3(BJ)": 1.65, "rev-vdW-DF2": 1.43, "RPBE": 1.6}, {"member": "F", "r²SCAN+rVV10": 1.47, "HSE06-D3(BJ)": 1.55, "rev-vdW-DF2": 1.34, "RPBE": 1.38, "ωB97M-V on a cluster": 1.61}, {"member": "H", "r²SCAN+rVV10": 1.44, "HSE06-D3(BJ)": 1.5, "rev-vdW-DF2": 1.28, "RPBE": 1.31, "ωB97M-V on a cluster": 1.59}], "agreement": {"margin": 0.03, "all methods but RPBE and ωB97M-V on a cluster": {"on_each_member's_sign": {"agree": 8, "disagree": 0}, "on_each_pair's_order": {"agree": 21, "disagree": 0, "too_close_to_tell": 7}}, "all methods": {"on_each_member's_sign": {"agree": 8, "disagree": 0}, "on_each_pair's_order": {"agree": 16, "disagree": 4, "too_close_to_tell": 8}}, "HSE06-D3(BJ) against r²SCAN+rVV10": {"on_each_member's_sign": {"agree": 8, "disagree": 0}, "on_each_pair's_order": {"agree": 22, "disagree": 0, "too_close_to_tell": 6}, "mean_difference": 0.075, "mean_absolute_difference_as_percent_of_the_mean_size": 5.0, "mean_absolute_difference_in_changes_between_members_as_percent_of_their_mean_size": 26.2}, "rev-vdW-DF2 against r²SCAN+rVV10": {"on_each_member's_sign": {"agree": 8, "disagree": 0}, "on_each_pair's_order": {"agree": 23, "disagree": 0, "too_close_to_tell": 5}, "mean_difference": -0.151, "mean_absolute_difference_as_percent_of_the_mean_size": 10.0, "mean_absolute_difference_in_changes_between_members_as_percent_of_their_mean_size": 16.0}, "RPBE against r²SCAN+rVV10": {"on_each_member's_sign": {"agree": 8, "disagree": 0}, "on_each_pair's_order": {"agree": 21, "disagree": 2, "too_close_to_tell": 5}, "mean_difference": -0.045, "mean_absolute_difference_as_percent_of_the_mean_size": 5.0, "mean_absolute_difference_in_changes_between_members_as_percent_of_their_mean_size": 87.2}, "ωB97M-V on a cluster against r²SCAN+rVV10": {"on_each_member's_sign": {"agree": 6, "disagree": 0}, "on_each_pair's_order": {"agree": 8, "disagree": 2, "too_close_to_tell": 5}, "mean_difference": 0.115, "mean_absolute_difference_as_percent_of_the_mean_size": 7.7, "mean_absolute_difference_in_changes_between_members_as_percent_of_their_mean_size": 54.3}}}, {"quantity": "the saddle's energy from the gas, in eV", "methods_and_checks": ["Plane-wave PAW DFT on slabs in VASP 6.6.1, with no zero-point terms. A learned potential proposed the structures, r²SCAN+rVV10 converged them, and any other method is a single point on those. Where 17 saddles from the same search were set against experiments, mostly for small molecules on silicon and metals, r²SCAN+rVV10's energy from the gas was off by 0.38 eV on average (70% of their mean size), and too low in 16. Against seven measured activation energies of eliminations from silanes, halodisilanes and germanes in the gas, r²SCAN+rVV10 with zero-point terms was off by 0.18 eV on average (8%), and missed our mark on the changes between like reactions (0.28 eV off, or about 100% of their mean size). On those molecules ωB97M-V (7%) and CCSD(T) (5%) met our marks. The highest step of one atom's removal didn't predict the measured activation energies of eight whole etches of Si and SiO₂, and missed our mark. Three of those, all by halogens or their atoms, had a stage for which no path to a stable product was found, and the other five were off by 0.8 eV on average (about 80%). These checks, and any counts of repeated searches, are from calculations in our DFT code, another code. The quickest 26 of 28 steps that were searched afresh in both codes had the same sort of outcome, though in one a search found only a part of the path. Their r²SCAN+rVV10 barriers and other energies differed by a mean 0.018 eV (under 2%), and by at most 0.05 eV but for two reaction energies (0.13 and 0.28 eV), whose searches probably found different products. The other 2 weren't compared. RPBE has no dispersion term, so can put a state that dispersion binds, as it does a large adsorbed molecule, far too high. The methods' agreement is therefore also counted without it. A value “on a cluster” is a hybrid's on the slab, corrected to the named method on a cluster that is cut from it, and so isn't independent of that hybrid's."], "members": [{"member": "(CH₃)", "r²SCAN+rVV10": 1.16, "HSE06-D3(BJ)": 1.31, "rev-vdW-DF2": 1.04, "RPBE": 1.43, "ωB97M-V on a cluster": 1.34}, {"member": "(NH₂)", "note": "Its own record lists a doubt.", "r²SCAN+rVV10": 0.79, "HSE06-D3(BJ)": 0.9, "rev-vdW-DF2": 0.66, "RPBE": 1.07, "ωB97M-V on a cluster": 0.92}, {"member": "(OCH₃)", "r²SCAN+rVV10": 0.92, "HSE06-D3(BJ)": 1.07, "rev-vdW-DF2": 0.8, "RPBE": 1.18, "ωB97M-V on a cluster": 1.12}, {"member": "(OH)", "r²SCAN+rVV10": 0.86, "HSE06-D3(BJ)": 1.0, "rev-vdW-DF2": 0.74, "RPBE": 1.11, "ωB97M-V on a cluster": 1.04}, {"member": "Br", "r²SCAN+rVV10": 1.2, "HSE06-D3(BJ)": 1.35, "rev-vdW-DF2": 1.07, "RPBE": 1.57, "ωB97M-V on a cluster": 1.4}, {"member": "Cl", "r²SCAN+rVV10": 1.11, "HSE06-D3(BJ)": 1.27, "rev-vdW-DF2": 1.01, "RPBE": 1.48, "ωB97M-V on a cluster": 1.31}, {"member": "F", "r²SCAN+rVV10": 0.91, "HSE06-D3(BJ)": 1.07, "rev-vdW-DF2": 0.83, "RPBE": 1.16, "ωB97M-V on a cluster": 1.12}, {"member": "H", "r²SCAN+rVV10": 1.2, "HSE06-D3(BJ)": 1.3, "rev-vdW-DF2": 1.07, "RPBE": 1.33, "ωB97M-V on a cluster": 1.38}], "agreement": {"margin": 0.03, "all methods but RPBE and ωB97M-V on a cluster": {"on_each_member's_sign": {"agree": 8, "disagree": 0}, "on_each_pair's_order": {"agree": 22, "disagree": 0, "too_close_to_tell": 6}}, "all methods": {"on_each_member's_sign": {"agree": 8, "disagree": 0}, "on_each_pair's_order": {"agree": 22, "disagree": 3, "too_close_to_tell": 3}}, "HSE06-D3(BJ) against r²SCAN+rVV10": {"on_each_member's_sign": {"agree": 8, "disagree": 0}, "on_each_pair's_order": {"agree": 24, "disagree": 0, "too_close_to_tell": 4}, "mean_difference": 0.14, "mean_absolute_difference_as_percent_of_the_mean_size": 13.7, "mean_absolute_difference_in_changes_between_members_as_percent_of_their_mean_size": 12.7}, "rev-vdW-DF2 against r²SCAN+rVV10": {"on_each_member's_sign": {"agree": 8, "disagree": 0}, "on_each_pair's_order": {"agree": 23, "disagree": 0, "too_close_to_tell": 5}, "mean_difference": -0.116, "mean_absolute_difference_as_percent_of_the_mean_size": 11.4, "mean_absolute_difference_in_changes_between_members_as_percent_of_their_mean_size": 9.6}, "RPBE against r²SCAN+rVV10": {"on_each_member's_sign": {"agree": 8, "disagree": 0}, "on_each_pair's_order": {"agree": 23, "disagree": 3, "too_close_to_tell": 2}, "mean_difference": 0.273, "mean_absolute_difference_as_percent_of_the_mean_size": 26.7, "mean_absolute_difference_in_changes_between_members_as_percent_of_their_mean_size": 43.2}, "ωB97M-V on a cluster against r²SCAN+rVV10": {"on_each_member's_sign": {"agree": 8, "disagree": 0}, "on_each_pair's_order": {"agree": 25, "disagree": 0, "too_close_to_tell": 3}, "mean_difference": 0.185, "mean_absolute_difference_as_percent_of_the_mean_size": 18.2, "mean_absolute_difference_in_changes_between_members_as_percent_of_their_mean_size": 13.4}}}, {"quantity": "the adsorption energy, in eV", "methods_and_checks": ["Plane-wave PAW DFT on slabs in VASP 6.6.1, with no zero-point terms. A learned potential proposed the structures, r²SCAN+rVV10 converged them, and any other method is a single point on those. Where 17 saddles from the same search were set against experiments, mostly for small molecules on silicon and metals, r²SCAN+rVV10's energy from the gas was off by 0.38 eV on average (70% of their mean size), and too low in 16. Against seven measured activation energies of eliminations from silanes, halodisilanes and germanes in the gas, r²SCAN+rVV10 with zero-point terms was off by 0.18 eV on average (8%), and missed our mark on the changes between like reactions (0.28 eV off, or about 100% of their mean size). On those molecules ωB97M-V (7%) and CCSD(T) (5%) met our marks. The highest step of one atom's removal didn't predict the measured activation energies of eight whole etches of Si and SiO₂, and missed our mark. Three of those, all by halogens or their atoms, had a stage for which no path to a stable product was found, and the other five were off by 0.8 eV on average (about 80%). These checks, and any counts of repeated searches, are from calculations in our DFT code, another code. The quickest 26 of 28 steps that were searched afresh in both codes had the same sort of outcome, though in one a search found only a part of the path. Their r²SCAN+rVV10 barriers and other energies differed by a mean 0.018 eV (under 2%), and by at most 0.05 eV but for two reaction energies (0.13 and 0.28 eV), whose searches probably found different products. The other 2 weren't compared. RPBE has no dispersion term, so can put a state that dispersion binds, as it does a large adsorbed molecule, far too high. The methods' agreement is therefore also counted without it. A value “on a cluster” is a hybrid's on the slab, corrected to the named method on a cluster that is cut from it, and so isn't independent of that hybrid's."], "members": [{"member": "(CH₃)", "r²SCAN+rVV10": -0.21, "HSE06-D3(BJ)": -0.17, "rev-vdW-DF2": -0.19, "RPBE": -0.01, "ωB97M-V on a cluster": -0.15}, {"member": "(NH₂)", "note": "Its own record lists a doubt.", "r²SCAN+rVV10": -0.79, "HSE06-D3(BJ)": -0.71, "rev-vdW-DF2": -0.75, "RPBE": -0.41, "ωB97M-V on a cluster": -0.68}, {"member": "(OCH₃)", "r²SCAN+rVV10": -0.61, "HSE06-D3(BJ)": -0.54, "rev-vdW-DF2": -0.57, "RPBE": -0.29, "ωB97M-V on a cluster": -0.54}, {"member": "(OH)", "r²SCAN+rVV10": -0.68, "HSE06-D3(BJ)": -0.6, "rev-vdW-DF2": -0.64, "RPBE": -0.31, "ωB97M-V on a cluster": -0.6}, {"member": "Br", "r²SCAN+rVV10": -0.43, "HSE06-D3(BJ)": -0.37, "rev-vdW-DF2": -0.39, "RPBE": -0.09}, {"member": "Cl", "r²SCAN+rVV10": -0.45, "HSE06-D3(BJ)": -0.38, "rev-vdW-DF2": -0.42, "RPBE": -0.13}, {"member": "F", "r²SCAN+rVV10": -0.56, "HSE06-D3(BJ)": -0.49, "rev-vdW-DF2": -0.52, "RPBE": -0.22, "ωB97M-V on a cluster": -0.49}, {"member": "H", "r²SCAN+rVV10": -0.24, "HSE06-D3(BJ)": -0.2, "rev-vdW-DF2": -0.21, "RPBE": 0.02, "ωB97M-V on a cluster": -0.21}], "agreement": {"margin": 0.03, "all methods but RPBE and ωB97M-V on a cluster": {"on_each_member's_sign": {"agree": 8, "disagree": 0}, "on_each_pair's_order": {"agree": 26, "disagree": 0, "too_close_to_tell": 2}}, "all methods": {"on_each_member's_sign": {"agree": 6, "disagree": 0, "too_close_to_tell": 2}, "on_each_pair's_order": {"agree": 25, "disagree": 0, "too_close_to_tell": 3}}, "HSE06-D3(BJ) against r²SCAN+rVV10": {"on_each_member's_sign": {"agree": 8, "disagree": 0}, "on_each_pair's_order": {"agree": 26, "disagree": 0, "too_close_to_tell": 2}, "mean_difference": 0.0638, "mean_absolute_difference_as_percent_of_the_mean_size": 12.8, "mean_absolute_difference_in_changes_between_members_as_percent_of_their_mean_size": 7.4}, "rev-vdW-DF2 against r²SCAN+rVV10": {"on_each_member's_sign": {"agree": 8, "disagree": 0}, "on_each_pair's_order": {"agree": 26, "disagree": 0, "too_close_to_tell": 2}, "mean_difference": 0.035, "mean_absolute_difference_as_percent_of_the_mean_size": 7.1, "mean_absolute_difference_in_changes_between_members_as_percent_of_their_mean_size": 3.2}, "RPBE against r²SCAN+rVV10": {"on_each_member's_sign": {"agree": 6, "disagree": 0, "too_close_to_tell": 2}, "on_each_pair's_order": {"agree": 25, "disagree": 0, "too_close_to_tell": 3}, "mean_difference": 0.316, "mean_absolute_difference_as_percent_of_the_mean_size": 63.7, "mean_absolute_difference_in_changes_between_members_as_percent_of_their_mean_size": 27.4}, "ωB97M-V on a cluster against r²SCAN+rVV10": {"on_each_member's_sign": {"agree": 6, "disagree": 0}, "on_each_pair's_order": {"agree": 14, "disagree": 0, "too_close_to_tell": 1}, "mean_difference": 0.07, "mean_absolute_difference_as_percent_of_the_mean_size": 13.6, "mean_absolute_difference_in_changes_between_members_as_percent_of_their_mean_size": 10.8}}}, {"quantity": "the reaction energy, in eV", "methods_and_checks": ["Plane-wave PAW DFT on slabs in VASP 6.6.1, with no zero-point terms. A learned potential proposed the structures, r²SCAN+rVV10 converged them, and any other method is a single point on those. Where 17 saddles from the same search were set against experiments, mostly for small molecules on silicon and metals, r²SCAN+rVV10's energy from the gas was off by 0.38 eV on average (70% of their mean size), and too low in 16. Against seven measured activation energies of eliminations from silanes, halodisilanes and germanes in the gas, r²SCAN+rVV10 with zero-point terms was off by 0.18 eV on average (8%), and missed our mark on the changes between like reactions (0.28 eV off, or about 100% of their mean size). On those molecules ωB97M-V (7%) and CCSD(T) (5%) met our marks. The highest step of one atom's removal didn't predict the measured activation energies of eight whole etches of Si and SiO₂, and missed our mark. Three of those, all by halogens or their atoms, had a stage for which no path to a stable product was found, and the other five were off by 0.8 eV on average (about 80%). These checks, and any counts of repeated searches, are from calculations in our DFT code, another code. The quickest 26 of 28 steps that were searched afresh in both codes had the same sort of outcome, though in one a search found only a part of the path. Their r²SCAN+rVV10 barriers and other energies differed by a mean 0.018 eV (under 2%), and by at most 0.05 eV but for two reaction energies (0.13 and 0.28 eV), whose searches probably found different products. The other 2 weren't compared. RPBE has no dispersion term, so can put a state that dispersion binds, as it does a large adsorbed molecule, far too high. The methods' agreement is therefore also counted without it. A value “on a cluster” is a hybrid's on the slab, corrected to the named method on a cluster that is cut from it, and so isn't independent of that hybrid's."], "members": [{"member": "(CH₃)", "note": "It's to the lowest product found. The path's own is -0.40 eV in r²SCAN+rVV10. ", "r²SCAN+rVV10": -0.49, "HSE06-D3(BJ)": -0.31, "rev-vdW-DF2": -0.38, "RPBE": 0.03}, {"member": "(NH₂)", "note": "Its own record lists a doubt.", "r²SCAN+rVV10": -0.61, "HSE06-D3(BJ)": -0.47, "rev-vdW-DF2": -0.5, "RPBE": -0.06, "ωB97M-V on a cluster": -0.65}, {"member": "(OCH₃)", "r²SCAN+rVV10": -0.59, "HSE06-D3(BJ)": -0.44, "rev-vdW-DF2": -0.48, "RPBE": -0.11, "ωB97M-V on a cluster": -0.61}, {"member": "(OH)", "r²SCAN+rVV10": -0.66, "HSE06-D3(BJ)": -0.5, "rev-vdW-DF2": -0.55, "RPBE": -0.15, "ωB97M-V on a cluster": -0.66}, {"member": "Br", "r²SCAN+rVV10": -0.39, "HSE06-D3(BJ)": -0.24, "rev-vdW-DF2": -0.3, "RPBE": 0.16, "ωB97M-V on a cluster": -0.43}, {"member": "Cl", "r²SCAN+rVV10": -0.45, "HSE06-D3(BJ)": -0.3, "rev-vdW-DF2": -0.35, "RPBE": 0.09, "ωB97M-V on a cluster": -0.48}, {"member": "F", "r²SCAN+rVV10": -0.66, "HSE06-D3(BJ)": -0.5, "rev-vdW-DF2": -0.54, "RPBE": -0.16, "ωB97M-V on a cluster": -0.65}, {"member": "H", "note": "It's to the lowest product found. The path's own is -0.34 eV in r²SCAN+rVV10. ", "r²SCAN+rVV10": -0.45, "HSE06-D3(BJ)": -0.3, "rev-vdW-DF2": -0.35, "RPBE": 0.0}], "agreement": {"margin": 0.03, "all methods but RPBE and ωB97M-V on a cluster": {"on_each_member's_sign": {"agree": 8, "disagree": 0}, "on_each_pair's_order": {"agree": 21, "disagree": 0, "too_close_to_tell": 7}}, "all methods": {"on_each_member's_sign": {"agree": 4, "disagree": 2, "too_close_to_tell": 2}, "on_each_pair's_order": {"agree": 21, "disagree": 1, "too_close_to_tell": 6}}, "HSE06-D3(BJ) against r²SCAN+rVV10": {"on_each_member's_sign": {"agree": 8, "disagree": 0}, "on_each_pair's_order": {"agree": 21, "disagree": 0, "too_close_to_tell": 7}, "mean_difference": 0.155, "mean_absolute_difference_as_percent_of_the_mean_size": 28.8, "mean_absolute_difference_in_changes_between_members_as_percent_of_their_mean_size": 10.2}, "rev-vdW-DF2 against r²SCAN+rVV10": {"on_each_member's_sign": {"agree": 8, "disagree": 0}, "on_each_pair's_order": {"agree": 23, "disagree": 0, "too_close_to_tell": 5}, "mean_difference": 0.106, "mean_absolute_difference_as_percent_of_the_mean_size": 19.8, "mean_absolute_difference_in_changes_between_members_as_percent_of_their_mean_size": 8.2}, "RPBE against r²SCAN+rVV10": {"on_each_member's_sign": {"agree": 4, "disagree": 2, "too_close_to_tell": 2}, "on_each_pair's_order": {"agree": 24, "disagree": 0, "too_close_to_tell": 4}, "mean_difference": 0.513, "mean_absolute_difference_as_percent_of_the_mean_size": 95.3, "mean_absolute_difference_in_changes_between_members_as_percent_of_their_mean_size": 33.5}, "ωB97M-V on a cluster against r²SCAN+rVV10": {"on_each_member's_sign": {"agree": 6, "disagree": 0}, "on_each_pair's_order": {"agree": 11, "disagree": 0, "too_close_to_tell": 4}, "mean_difference": -0.02, "mean_absolute_difference_as_percent_of_the_mean_size": 4.2, "mean_absolute_difference_in_changes_between_members_as_percent_of_their_mean_size": 19.0}}}]}